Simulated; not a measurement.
{"material": "amorphous SiO₂/largely crystalline HfO₂ with an oxide layer of 50% Mo and 50% Pm", "family": "dipole layers between amorphous silica and largely crystalline hafnia", "design": {"dopant": "Mo", "codopant": "Pm", "share": 50}, "added_cations_1e14_per_cm2": {"Mo": 3.63, "Pm": 3.63}, "method": "Learned potentials made this structure. NEP89 quenched the two films, and PET-MAD relaxed them, and then, with every mass set to 25 u, melted the middle of the stack at 5000 K, held it at 3200 K for 4.5 ps, cooled it to 1400 K in 9 ps and then to 100 K, and relaxed it. r²SCAN in our DFT code at 500 eV (PAW, Γ point, dipole correction) then relaxed it for up to 12 steps, towards 0.12 eV/Å. Atoms tagged 0 stayed where the potentials put them, and those tagged 2 moved as one body. The undoped stacks' and crystalline oxides' values were calculated beforehand in our DFT code, with the same PAW files. A threshold shift is the vacuum step of a blank, which is the same stack with a layer of HfO₂, less this stack's. The learned potential is poor for open 4f shells, so it melted La in place of Pm, and only the DFT relaxation tells the two apart. There Pm is trivalent, with its 4f electrons held in the core, so their levels are left out of the gap.", "check_against_measurements": "This method missed its check: for six elements, differences between mean shifts were 0.32 V off, where 0.25 was allowed and predicting no change gives 0.44. That supports a large change's direction, and not its size. The other quantities are unchecked. No measured shift was compared for Mo. No measured shift was compared for Pm.", "limits": "There is no silicon channel, gate metal or fixed charge, and the layer was put at the interface by hand. The potentials have no explicit long-range electrostatics. PET-MAD's energies favour large dipoles more than r²SCAN's do, so it probably exaggerates differences between layers. The slab's free faces can set its gap. The melt's height is fixed by an assumed volume for each oxide, which the added thickness mostly repeats.", "note": "This is one small glass. Its step scatters from glass to glass by 0.6 to 1.2 V, depending on the layer, so only the mean of many is a prediction. A state's shares are as our DFT code divides it among the atoms, and another division would give other shares.", "caution": "Some of these results are doubtful; see the notes after them.", "zero_of_the_shifts": "The blank only adds HfO₂ to HfO₂, which should shift nothing, yet its vacuum step lies 0.26 ± 0.05 V from that of the stack with no layer, for an unknown cause. So the zero of these shifts is unsure by about that much, and those from the blank were mostly more negative than the measured ones.", "threshold_shift_of_all_cells_V": {"mean": -0.366, "standard_error": 0.074, "cells": 124, "mean_from_the_stack_with_no_layer": -0.095}, "r2SCAN": {"vacuum_step_hafnia_less_silica_eV": -0.62, "slab_gap_eV": 2.37, "highest_filled_state_shares": {"O": 0.95, "Si": 0.0, "Hf": 0.05, "Mo": 0.0, "Pm": 0.0}, "lowest_empty_state_shares": {"O": 0.38, "Si": 0.01, "Hf": 0.03, "Mo": 0.57, "Pm": 0.01}, "threshold_shift_V": -0.656, "largest_force_left_eV_per_angstrom": 0.241, "dopants": {"Mo": {"effective_coordination_number": 4.22, "oxygen_bond_angstrom": 1.809, "share_of_its_oxygens_on_Si": 0.11, "share_of_its_oxygens_on_Hf": 0.5}, "Pm": {"effective_coordination_number": 6.24, "oxygen_bond_angstrom": 2.409, "share_of_its_oxygens_on_Si": 0.32, "share_of_its_oxygens_on_Hf": 0.32}}, "Si_O_Si_bridges": 44, "oxygens_on_one_Si": 8, "O_O_bonds": 0}, "structure_from_the_learned_potentials": {"cell_angstrom": [10.5, 10.5, 30.0], "elements": "O O O O O O Si O Si Si Si O O O O O Si Si Si O O O O O O Si Si Si O O O Si O O O O Si O O O O Si O O O O Si Si O O Si Si O O Si O O O O O Si Si Si Si O O O Si O O O Si O O Hf O O Hf Hf Hf O O O Hf O O O O Hf O O O Hf O O Hf O O O O Hf O Hf O O Hf O O O O O O Hf Hf Hf O Hf Hf O O O Hf Hf O Hf O O O Hf O Hf O O O O O O O O Hf Hf O O Hf O O Mo Mo Pm O Mo O O O O O O O Mo O O O O O O O Pm O Pm Pm", "tags": "01000110010010111010110110011101111010000110111101110000110000011010101022221112112112212212212122211122122221112211111112221112121121212122221111111111111111111111111111", "positions_angstrom": [[2.609, 7.785, 8.218], [7.016, 4.63, 11.416], [5.663, 5.964, 8.435], [4.306, 8.141, 6.27], [8.296, 1.01, 6.106], [7.114, 6.806, 12.572], [9.202, 2.084, 11.17], [8.242, 5.737, 7.43], [5.286, 4.387, 8.369], [10.053, 4.523, 12.594], [10.488, 8.053, 6.384], [6.395, 3.799, 7.359], [3.6, 1.09, 12.668], [2.153, 3.563, 5.65], [5.419, 3.602, 9.751], [1.31, 9.771, 9.325], [2.386, 4.544, 11.378], [8.825, 5.439, 5.943], [1.285, 8.194, 9.035], [3.838, 4.085, 7.707], [4.291, 1.204, 9.923], [3.014, 5.99, 11.713], [0.274, 1.742, 5.94], [7.821, 2.396, 10.256], [5.587, 4.806, 19.184], [6.728, 1.001, 6.436], [0.624, 3.317, 6.184], [6.316, 6.264, 13.917], [7.678, 6.728, 9.83], [10.104, 0.776, 10.723], [6.477, 1.127, 8.064], [5.534, 0.366, 9.197], [3.493, 3.367, 11.632], [6.407, 10.414, 10.522], [5.804, 2.148, 11.816], [6.797, 8.0, 7.454], [0.874, 3.318, 9.257], [1.538, 8.068, 5.866], [9.853, 0.628, 8.134], [2.889, 5.972, 6.194], [6.051, 10.086, 6.013], [2.178, 7.395, 11.829], [1.516, 1.819, 9.225], [4.785, 4.361, 5.29], [4.999, 9.105, 16.527], [1.911, 4.416, 9.854], [4.107, 1.87, 11.392], [0.436, 0.606, 9.353], [9.567, 6.902, 5.646], [10.089, 3.241, 10.201], [6.75, 0.536, 11.998], [7.817, 6.034, 11.306], [9.976, 4.324, 5.614], [4.895, 9.647, 8.334], [7.15, 6.618, 8.247], [6.222, 2.207, 5.453], [0.975, 7.193, 13.032], [1.275, 7.478, 10.477], [7.487, 4.775, 5.18], [0.604, 3.731, 7.738], [3.409, 4.463, 6.173], [5.507, 8.925, 7.016], [6.265, 3.812, 5.739], [6.602, 3.256, 10.774], [3.065, 8.597, 12.301], [0.049, 7.833, 8.035], [9.396, 3.044, 12.526], [2.859, 7.511, 6.634], [9.368, 5.665, 11.631], [9.984, 9.557, 6.035], [8.242, 1.011, 12.273], [9.77, 0.587, 6.527], [8.902, 3.639, 22.805], [1.909, 8.89, 22.812], [7.152, 10.303, 23.291], [3.652, 1.244, 24.82], [0.212, 4.858, 21.141], [9.808, 8.616, 17.515], [2.021, 3.617, 20.704], [5.404, 2.391, 24.393], [3.596, 7.741, 20.176], [1.204, 2.059, 18.002], [3.657, 8.935, 24.771], [0.142, 0.818, 19.499], [7.768, 8.923, 16.325], [1.905, 6.168, 23.003], [7.155, 6.494, 24.815], [8.83, 7.256, 18.869], [7.153, 5.053, 23.289], [1.904, 3.64, 22.808], [5.455, 7.563, 14.537], [5.407, 3.637, 22.806], [3.653, 10.303, 23.294], [6.943, 7.569, 20.609], [8.903, 8.888, 22.809], [7.166, 5.913, 19.467], [0.155, 6.494, 24.817], [5.402, 0.916, 23.005], [7.154, 1.245, 24.815], [7.042, 2.307, 20.814], [9.037, 5.224, 15.859], [2.149, 3.818, 16.007], [8.903, 2.391, 24.39], [3.655, 3.686, 24.765], [3.652, 4.71, 21.221], [1.906, 7.639, 24.395], [1.904, 0.918, 23.004], [0.153, 1.246, 24.818], [3.656, 6.492, 24.816], [9.922, 3.198, 16.173], [8.909, 4.798, 19.32], [1.477, 4.504, 18.89], [0.154, 10.304, 23.293], [3.654, 5.053, 23.289], [8.837, 8.613, 20.721], [9.038, 9.859, 19.058], [5.261, 3.474, 20.554], [0.081, 6.077, 19.379], [7.224, 4.817, 21.198], [0.155, 7.545, 20.836], [5.771, 2.191, 18.665], [5.405, 7.64, 24.391], [1.904, 2.39, 24.393], [0.153, 8.936, 24.768], [5.181, 8.828, 20.669], [3.606, 10.036, 21.235], [3.511, 2.424, 20.032], [8.904, 0.915, 23.003], [1.959, 8.791, 20.59], [5.402, 8.888, 22.806], [7.202, 0.83, 19.394], [7.306, 10.083, 21.109], [5.405, 6.165, 23.0], [0.06, 10.085, 21.137], [7.151, 8.936, 24.765], [1.846, 10.229, 19.15], [7.154, 3.687, 24.767], [6.262, 6.949, 17.696], [0.151, 3.687, 24.764], [0.154, 5.055, 23.29], [8.904, 7.64, 24.394], [8.905, 6.167, 23.003], [9.924, 7.356, 15.718], [8.902, 3.374, 20.734], [3.839, 1.082, 15.702], [5.46, 4.941, 13.869], [6.472, 2.878, 16.934], [0.898, 3.637, 17.168], [4.203, 2.996, 14.498], [7.402, 1.184, 17.203], [0.352, 8.237, 14.387], [9.826, 9.471, 13.756], [1.16, 4.35, 12.416], [9.763, 5.02, 14.102], [10.475, 5.386, 17.243], [1.765, 8.938, 15.064], [8.957, 1.954, 19.227], [4.837, 3.501, 16.725], [6.276, 7.956, 16.279], [0.383, 2.312, 20.788], [7.385, 6.313, 15.214], [0.86, 7.798, 18.407], [6.189, 10.352, 13.309], [6.636, 2.457, 15.179], [10.123, 10.266, 16.521], [5.536, 10.056, 19.127], [8.556, 0.721, 15.184], [7.582, 4.283, 17.07], [4.033, 9.736, 14.098], [3.701, 0.846, 18.088]]}, "structure_after_r2SCAN": {"cell_angstrom": [10.5, 10.5, 30.0], "elements": "O O O O O O Si O Si Si Si O O O O O Si Si Si O O O O O O Si Si Si O O O Si O O O O Si O O O O Si O O O O Si Si O O Si Si O O Si O O O O O Si Si Si Si O O O Si O O O Si O O Hf O O Hf Hf Hf O O O Hf O O O O Hf O O O Hf O O Hf O O O O Hf O Hf O O Hf O O O O O O Hf Hf Hf O Hf Hf O O O Hf Hf O Hf O O O Hf O Hf O O O O O O O O Hf Hf O O Hf O O Mo Mo Pm O Mo O O O O O O O Mo O O O O O O O Pm O Pm Pm", "tags": "01000110010010111010110110011101111010000110111101110000110000011010101022221112112112212212212122211122122221112211111112221112121121212122221111111111111111111111111111", "positions_angstrom": [[2.609, 7.785, 8.218], [7.091, 4.665, 11.32], [5.663, 5.964, 8.435], [4.306, 8.141, 6.27], [8.296, 1.01, 6.106], [7.231, 6.853, 12.48], [9.247, 2.124, 11.103], [8.242, 5.737, 7.43], [5.286, 4.387, 8.369], [10.081, 4.56, 12.444], [10.488, 8.053, 6.384], [6.395, 3.799, 7.359], [3.736, 1.099, 12.624], [2.153, 3.563, 5.65], [5.433, 3.6, 9.742], [1.322, 9.774, 9.295], [2.439, 4.584, 11.356], [8.825, 5.439, 5.943], [1.289, 8.192, 9.037], [3.838, 4.085, 7.707], [4.303, 1.234, 9.879], [3.066, 6.019, 11.69], [0.274, 1.742, 5.94], [7.871, 2.424, 10.17], [5.906, 4.848, 18.773], [6.728, 1.001, 6.436], [0.624, 3.317, 6.184], [6.382, 6.315, 13.798], [7.7, 6.802, 9.781], [10.155, 0.809, 10.706], [6.477, 1.127, 8.064], [5.526, 0.37, 9.176], [3.538, 3.394, 11.646], [6.398, 10.416, 10.493], [5.865, 2.172, 11.756], [6.797, 8.0, 7.454], [0.943, 3.324, 9.238], [1.538, 8.068, 5.866], [9.853, 0.628, 8.134], [2.889, 5.972, 6.194], [6.051, 10.086, 6.013], [2.263, 7.454, 11.813], [1.557, 1.815, 9.183], [4.785, 4.361, 5.29], [4.956, 9.136, 16.262], [1.997, 4.406, 9.822], [4.15, 1.91, 11.344], [0.465, 0.613, 9.329], [9.567, 6.902, 5.646], [10.148, 3.262, 10.16], [6.765, 0.581, 11.929], [7.896, 6.072, 11.223], [9.976, 4.324, 5.614], [4.895, 9.647, 8.334], [7.15, 6.618, 8.247], [6.222, 2.207, 5.453], [1.072, 7.368, 13.001], [1.32, 7.49, 10.473], [7.487, 4.775, 5.18], [0.604, 3.731, 7.738], [3.409, 4.463, 6.173], [5.507, 8.925, 7.016], [6.265, 3.812, 5.739], [6.666, 3.287, 10.717], [3.24, 8.621, 12.173], [0.049, 7.833, 8.035], [9.423, 3.076, 12.452], [2.859, 7.511, 6.634], [9.454, 5.671, 11.413], [9.984, 9.557, 6.035], [8.256, 1.063, 12.177], [9.77, 0.587, 6.527], [9.22, 3.719, 22.361], [2.227, 8.97, 22.368], [7.47, 10.383, 22.846], [3.97, 1.324, 24.375], [0.528, 4.946, 20.699], [10.095, 8.67, 17.179], [2.345, 3.705, 20.263], [5.722, 2.47, 23.949], [3.874, 7.804, 19.73], [1.489, 2.187, 17.598], [3.976, 9.015, 24.326], [0.474, 0.946, 19.112], [7.747, 9.079, 15.989], [2.223, 6.248, 22.558], [7.473, 6.574, 24.37], [9.11, 7.291, 18.352], [7.472, 5.133, 22.845], [2.223, 3.72, 22.364], [5.474, 7.618, 14.326], [5.725, 3.717, 22.362], [3.971, 10.382, 22.85], [7.285, 7.641, 20.207], [9.222, 8.968, 22.364], [7.467, 5.977, 19.047], [0.474, 6.574, 24.373], [5.721, 0.996, 22.561], [7.472, 1.325, 24.371], [7.353, 2.387, 20.386], [9.231, 5.401, 15.683], [2.426, 3.87, 15.508], [9.221, 2.471, 23.946], [3.973, 3.765, 24.32], [3.97, 4.782, 20.777], [2.224, 7.719, 23.95], [2.222, 0.997, 22.56], [0.472, 1.325, 24.373], [3.974, 6.572, 24.371], [10.191, 3.412, 15.876], [9.235, 4.87, 18.864], [1.846, 4.629, 18.469], [0.472, 10.384, 22.849], [3.972, 5.133, 22.844], [9.126, 8.697, 20.31], [9.36, 9.958, 18.612], [5.558, 3.523, 20.124], [0.407, 6.134, 18.954], [7.562, 4.899, 20.762], [0.412, 7.617, 20.414], [6.03, 2.223, 18.275], [5.723, 7.72, 23.946], [2.222, 2.47, 23.948], [0.471, 9.016, 24.324], [5.464, 8.863, 20.228], [3.922, 10.099, 20.772], [3.799, 2.48, 19.611], [9.222, 0.994, 22.558], [2.239, 8.871, 20.126], [5.72, 8.968, 22.362], [7.509, 0.906, 18.966], [7.645, 10.174, 20.673], [5.723, 6.245, 22.556], [0.39, 10.168, 20.702], [7.47, 9.016, 24.321], [2.151, 10.344, 18.71], [7.472, 3.767, 24.322], [6.386, 7.159, 17.554], [0.469, 3.767, 24.32], [0.472, 5.135, 22.846], [9.223, 7.72, 23.949], [9.223, 6.247, 22.558], [10.031, 7.468, 15.428], [9.204, 3.457, 20.302], [4.112, 1.119, 15.508], [5.563, 4.973, 13.716], [6.685, 2.935, 16.532], [1.217, 3.767, 16.746], [4.357, 3.024, 14.3], [7.671, 1.27, 16.8], [0.375, 8.611, 14.186], [9.786, 9.56, 13.247], [1.186, 4.374, 12.343], [9.705, 5.156, 13.883], [10.88, 5.56, 16.842], [1.904, 9.346, 14.577], [9.267, 2.027, 18.824], [5.056, 3.577, 16.421], [6.314, 8.053, 16.059], [0.694, 2.416, 20.392], [7.424, 6.435, 15.11], [1.181, 7.941, 18.057], [6.346, 10.376, 13.29], [6.777, 2.479, 14.786], [10.218, 10.042, 15.746], [5.854, 10.103, 18.712], [8.373, 0.538, 14.699], [7.786, 4.342, 16.739], [4.126, 9.766, 13.981], [4.041, 0.858, 17.777]]}, "notes_on_the_results": {"known_limit": "Where our DFT code holds a lanthanide's 4f shell in the core, it uses pslibrary's PAW files with an added f projector. That projector was set by agreement with VASP, so a repeat in VASP isn't wholly independent. "}, "run_times": ["melt and quench of 2 cells with the learned potential PET-MAD, 64 runs (170 atoms): 2,472 to 7,018 s each on 4 vCPUs (AMD EPYC, Intel Xeon).", "r²SCAN relaxation in our DFT code, 126 runs (170 atoms): 130 to 1,284 s each on 16 vCPUs (AMD EPYC, Intel Xeon).", "HSE06 single point in our DFT code, 4 runs (170 atoms): 498 to 1,972 s each on 16 vCPUs (AMD EPYC, Intel Xeon)."]}